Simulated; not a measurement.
{"formula": "MoFe3", "space_group": "Fm-3m", "property": "band gap", "method": {"name": "HSE06, without phonons or spin–orbit coupling", "program": "dft", "known_error": "In our tests HSE06 closed several narrow gaps, of up to 0.3 eV, and an optical one of 0.75 eV. A zero can also be false where the real crystal has a lower symmetry."}, "notes": ["The remaining notes are on the crystal's structure and ground state.", "r²SCAN puts the magnetic metals Cr, Fe and Co too low in energy beside many of their compounds, so one that has been made can seem unstable, most of all where that element is among its competing phases.", "r²SCAN can give a metal moments that are too large, or that the real one lacks, and can choose the wrong order."], "values": {"band_gap_eV": 0.0}, "structure": {"cell": {"a": 5.861}, "sites": [["Mo", "4a", 0, 0, 0], ["Fe", "4b", 0.5, 0.5, 0.5], ["Fe", "8c", 0.25, 0.25, 0.25]], "relaxed_in": "r²SCAN", "starting_structure": "a calculated one from the Open Quantum Materials Database"}, "ground_state": {"method": "r²SCAN", "program": "dft", "energy_above_hull_meV_per_atom": 118, "band_gap_eV": 0.0, "magnetic_order": "ferrimagnetic"}, "notes_on_the_results": {"notes": ["Neither spin has a gap at the Fermi level in HSE06."]}, "run_times": {"this_property": ["HSE06 single point with band energies (4 atoms, 7×7×7 k-mesh, bands at 11 k-points, spin-polarised): 13 s on 16 vCPUs (AMD EPYC).", "HSE06 single point (4 atoms, 7×7×7 k-mesh, spin-polarised): 11 s on 16 vCPUs (AMD EPYC).", "Together these used 6.4 vCPU-minutes."]}}